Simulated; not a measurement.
{"formula": "Cs3NpO4(OH)2·3H2O", "space_group": "C2/c", "property": "electronic permittivity and Born charges", "method": {"name": "HSE06 perturbation theory, with the ions held, on the structure from r²SCAN", "program": "dft", "known_error": "In our tests of HSE06 on 19 crystals without moments, the electronic permittivity was typically 2% from the measured one, and at worst 35% too low, but no tested crystal was molecular or hydrogen-bonded or had Pa or a heavier actinide."}, "notes": ["The indices and the reflectance, at normal incidence, hold well below the gap and above the vibrations, and the polarisability is by Clausius and Mossotti's relation. A single permittivity is a mean over directions, and the single index and the reflectance follow from the mean electronic permittivity. The principal indices are listed lowest first, and the birefringence is their spread.", "Tensors have x along a and y in the plane of a and b, and a Born tensor is that of the atom at its site's listed position, with a row for each direction of the field. An element's sites are numbered in the structure's order.", "The structure's stability wasn't tested in HSE06.", "The values leave out spin–orbit coupling.", "The remaining notes are on the crystal's structure and ground state.", "Where empty 5f levels set the gap, that in r²SCAN can be far narrower than a hybrid functional's, and we haven't tested it against measurement.", "With spin–orbit coupling a gap in r²SCAN is usually too narrow, so it needn't be nearer the real one than the gap without."], "values": {"electronic_permittivity": 2.63, "refractive_index": 1.62, "principal_refractive_indices": [1.581, 1.63, 1.656], "birefringence": 0.074, "reflectance_below_the_gap": 0.056, "electronic_polarisability_Å3_per_formula_unit": 24.4, "electronic_permittivity_tensor": [[2.52, 0, 0.06], [0, 2.66, 0], [0.06, 0, 2.73]], "born_charges_e": [{"site": "Cs1", "mean": 1.43, "tensor": [[1.51, 0, 0.01], [0, 1.47, 0], [-0.07, 0, 1.3]]}, {"site": "Cs2", "mean": 1.39, "tensor": [[1.23, -0.09, -0.04], [-0.08, 1.47, 0.04], [-0.04, 0.04, 1.47]]}, {"site": "Np", "mean": 4.63, "tensor": [[3.63, 0.66, -0.02], [0.73, 4.85, 0.02], [0.19, 0.18, 5.41]]}, {"site": "O1", "mean": -1.38, "tensor": [[-1.17, 0, -0.39], [0, -1.26, 0], [-0.29, 0, -1.7]]}, {"site": "O2", "mean": -1.22, "tensor": [[-1.43, 0.27, -0.29], [0.14, -1.11, 0.13], [-0.29, 0.25, -1.12]]}, {"site": "O3", "mean": -1.49, "tensor": [[-1.95, 0.27, -0.25], [0.3, -1.49, 0.11], [-0.25, 0.15, -1.03]]}, {"site": "O4", "mean": -1.64, "tensor": [[-1.22, -0.53, -0.51], [-0.58, -2.13, -0.83], [-0.6, -0.89, -1.56]]}, {"site": "O5", "mean": -1.57, "tensor": [[-0.91, -0.19, 0.41], [-0.21, -1.24, 0.87], [0.45, 0.88, -2.57]]}, {"site": "H1", "mean": 0.64, "tensor": [[0.92, -0.54, 0.26], [-0.39, 0.68, -0.22], [0.24, -0.23, 0.33]]}, {"site": "H2", "mean": 0.66, "tensor": [[0.48, -0.29, 0.42], [-0.23, 0.59, -0.51], [0.31, -0.43, 0.92]]}, {"site": "H3", "mean": 0.36, "tensor": [[0.31, -0.08, -0.11], [-0.06, 0.44, 0.12], [-0.08, 0.1, 0.35]]}, {"site": "H4", "mean": 0.52, "tensor": [[0.59, -0.06, 0.3], [0.06, 0.25, 0.01], [0.32, -0.19, 0.72]]}]}, "structure": {"cell": {"a": 12.582, "b": 11.5, "c": 8.035, "beta": 92.24}, "sites": [["Cs", "4e", 0, 0.0633, 0.25], ["Cs", "8f", 0.1993, 0.4089, 0.4539], ["Np", "4c", 0.25, 0.25, 0], ["O", "4e", 0, 0.5193, 0.25], ["O", "8f", 0.0715, 0.1839, 0.5817], ["O", "8f", 0.0784, 0.3436, 0.9929], ["O", "8f", 0.186, 0.1238, 0.8817], ["O", "8f", 0.2215, 0.1797, 0.2037], ["H", "8f", 0.0139, 0.2424, 0.5647], ["H", "8f", 0.0303, 0.4275, 0.838], ["H", "8f", 0.0592, 0.385, 0.0921], ["H", "8f", 0.097, 0.186, 0.6975]], "relaxed_in": "r²SCAN", "starting_structure": "a calculated one from the Materials Project"}, "ground_state": {"method": "r²SCAN", "program": "dft", "energy_above_hull_meV_per_atom": 0, "magnetic_order": "none"}, "run_times": {"this_property": ["HSE06 single point (42 atoms, 8 k-points): 2.8 min on 16 vCPUs (AMD EPYC).", "HSE06 DFPT permittivity and Born charges with their ground state (42 atoms, 8 k-points): 7.8 min on 32 vCPUs (AMD EPYC).", "Together these used 4.9 vCPU-hours."]}}